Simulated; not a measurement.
{"formula": "SrTaTeO6", "space_group": "P-31c", "property": "magnetic ground state among collinear orders", "method": {"name": "r²SCAN", "program": "dft", "known_error": "On oxides and halides that come out as metals without a U in our tests, it told rightly whether a magnet has a net moment or is an antiferromagnet in 25 of 44, and gave moments to 32 of 38 that have no magnetic order. Its competing phases and elements may have used any of our builds. Put on one zero, their energies agreed within 0.13 meV per atom in nine of ten, but about one magnetic run in fifty ended in another state."}, "notes": ["The values leave out spin–orbit coupling."], "caution": "Some of these results are doubtful; see the notes after them.", "values": {"magnetic_order": "none", "kind_of_order_is_decided_in_this_method": true, "net_moment_μB_per_formula_unit": 0.0}, "structure": {"cell": {"a": 5.409, "c": 10.579}, "sites": [["Sr", "2b", 0, 0, 0], ["Ta", "2c", "1/3", "2/3", 0.25], ["Te", "2d", "2/3", "1/3", 0.25], ["O", "12i", 0.0045, 0.3862, 0.1449]], "relaxed_in": "r²SCAN", "starting_structure": "a calculated one from the Alexandria database"}, "ground_state": {"method": "r²SCAN", "program": "dft", "energy_above_hull_meV_per_atom": 145}, "notes_on_the_results": {"notes": ["No lower state came from starting with parallel spins. The relaxation ended with a net 0.44 μB in its cell of 18 atoms, which counts as only a trace, so the final run had no spin.", "By the formula's charges, its Te has a partly filled s shell, so in the real crystal those ions may split into two valences and open a gap. In our tests BaBiO₃, SrBiO₃ and BiO₂ were metals with one Bi site, but had gaps in lower forms with two."]}}